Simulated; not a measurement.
{"fragment": "Mo(cyclo[CCHCHCHCHCH])", "formula": "MoC6H5", "face": "β-Mo₂N(001)", "about": "Part of a network of reactions for the thermal atomic layer deposition of Mo2N on itself. The slab was cut from the crystal at rev-vdW-DF2's lattice (a = 4.244, c = 7.987 Å), and is 10.3 Å thick, with its lowest 67% of atoms held and Mo and N outermost. In rev-vdW-DF2 it had the lowest surface energy of 12 endings with the film's own formula, of 8 low-index faces that aren't polar, each in its smallest cell. In rev-vdW-DF2's tests of this slab with Cl, CO and an adatom, a finer k-mesh than the energies' moved an energy of adsorption by up to 0.03 eV (1.3%), a wider cell (where the site was the same) by 0.01 eV (0.4%), and more held layers by 0.01 eV (0.6%), where the percentages are of those energies' mean size. In rev-vdW-DF2 3.5% of the bulk crystal's phonon modes are imaginary, down to 125i cm⁻¹, so it may distort, though this slab didn't. By that functional's static energies this ending would take up more N wherever the film is stable, so a lone fragment here binds to a face that would probably be partly covered. Vibrations are taken on a rigid slab, so by the reduced mass the stretch of a bond to one of its N, other than H's, can be a quarter or more too low. The film is taken to be this form of the crystal, though it may grow in another, or be amorphous.", "method": "Plane-wave PAW DFT. rev-vdW-DF2 made the structures and vibrations, from starts that learned potentials proposed, and r²SCAN+rVV10, optB88-vdW and RPBE are single points on those structures. optB88-vdW is close kin to rev-vdW-DF2, so their agreement shows little, and RPBE has no dispersion, so it binds large fragments too weakly. A star marks what is adsorbed. Each fragment is alone in its cell on a clean face, where a film that grows is crowded and rough. Energies are electronic, with no zero-point energy unless they say so. The slab is Mo72N36, with its lowest 72 atoms held, in a cell of 1.08 nm² by 27.5 Å, with a dipole correction. Its k-mesh is 2×2 shifted for structures and 3×3 shifted for energies, which are extrapolated from a Gaussian smearing of 0.2 eV. Each energy had a search for lower electronic states. rev-vdW-DF2's also tested for a magnet, and the other methods have spin only where it found one. Free molecules and solids were relaxed in rev-vdW-DF2 too, in cells and meshes of their own, and each method has one cutoff for them and the slab. Atoms count as bonded within 1.22 times the sum of their covalent radii plus 0.1 Å, and hollows of different stacking aren't told apart. Wavenumbers are with the slab held still, so by the reduced mass the stretch of a bond to one of its atoms is too low, by up to about half where that atom is much the lighter.", "search": "The learned potential PET-MAD relaxed 112 starts, which were made by docking it at random sites. It then tried 96 changes to the lowest. Another learned potential relaxed 144 more starts. DFT relaxed 5 of the proposed structures.", "known_errors": ["Against 9 binding energies of H, O and small molecules on Ru, Rh and Ir, derived from measurements, the mean absolute error was 0.33 eV (29% of the mean size) in rev-vdW-DF2, 0.49 (43%) in r²SCAN+rVV10, 0.33 (29%) in optB88-vdW and 0.29 (25%) in RPBE. In rev-vdW-DF2, all of them were too strong. RPBE's error is mostly that of NH₃ and two alkanes, which it binds too weakly or not at all. In rev-vdW-DF2, 7 differences between them of over 0.2 eV (0.61 on average) were 25% off, and 100% had the right sign. So rev-vdW-DF2 missed our pass mark (0.2 eV and 25%, with differences under 50% off and 85% right in sign). Trends between faces are barely tested. No measured case had a halogen, a precursor or a large ligand, or was on Mo or a compound.", "In all 26 whole reactions that were checked against tabulated enthalpies (of metal halides, carbonyls and RuO₄), all four methods put the way from the gaseous precursor to the film too far uphill, by a mean 1.6 to 1.9 eV a molecule (47% to 57% of the mean size). Their spread doesn't show this error, and how it's shared among the steps is unknown.", "A random 75 early fragments were searched again, about three times as hard and from another seed. In rev-vdW-DF2 that found a state over 0.1 eV lower (3% of a mean formation energy) in 6 of them, by at most 0.8 eV. The larger ones among them had had about 50 to 65 starts on PET-MAD, where later ones have 112."], "first_starts_that_became_something_else_on_PET-MAD": {"Mo(cyclo[CCHCCHCHCH])* + H*": 2, "Mo(cyclo[CCCHCHCHCH])* + H*": 2}, "formation_energy_eV": {"reaction": "Mo(solid) + 6 CH4(g) → Mo(cyclo[CCHCHCHCHCH])* + 9.5 H2(g)", "rev-vdW-DF2": 6.54, "r²SCAN+rVV10": 7.36, "optB88-vdW": 6.49, "RPBE": 8.44, "range": "1.95 eV, 27% of their mean size (0.87 eV without RPBE)", "signs": "agree"}, "in_rev-vdW-DF2": {"bonded": "Mo to 4 Mo; C to 1 Mo", "bonds_to_the_slab_Å": {"Mo1–Mo(s)": [2.47, 2.69, 2.7, 2.92], "C2–Mo(s)": [2.17]}, "own_bonds_Å": {"Mo1–C2": 2.19, "Mo1–C3": 2.31, "C2–C3": 1.45, "Mo1–C5": 2.38, "C3–C5": 1.42, "Mo1–C7": 2.37, "C5–C7": 1.42, "Mo1–C9": 2.39, "C7–C9": 1.42, "Mo1–C11": 2.31, "C2–C11": 1.45, "C9–C11": 1.42}, "bader_charge_e": -0.24, "bader_charges_e": {"Mo1": 0.54, "C2": -0.39, "C3": -0.13, "C5": -0.11, "C7": -0.13, "C9": -0.11, "C11": -0.13}, "work_function_eV": {"clean": 4.15, "with_it": 3.85}, "d_band_centre_of_the_bonded_atoms_when_clean_eV": -0.3, "largest_move_of_a_slab_atom_Å": 0.15, "wavenumbers_cm-1": "84 98 103 138 168 216 288 311 331 426 488 587 596 634 760 818 849 871 906 936 976 994 1020 1122 1130 1226 1306 1368 1372 1453 1454 3082 3084 3092 3094 3113", "poses_and_their_eV_above_it_on_the_structures_mesh": [["Mo to 4 Mo; C to 1 Mo", 0.0], ["Mo to 2 Mo and 1 N; C to 1 Mo", 0.2], ["Mo to 4 Mo and 1 N; C to 2 Mo (×2); C to 1 Mo (×2); H to 1 Mo", 0.22], ["Mo to 4 Mo; C to 1 Mo", 0.25]], "structure_Å": "Mo1 0.00 0.00 1.41; C2 -1.50 -1.51 1.96; C3 -0.26 -2.00 2.52; H4 0.12 -2.98 2.24; C5 0.53 -1.20 3.40; H6 1.52 -1.55 3.70; C7 0.08 0.09 3.78; H8 0.73 0.74 4.37; C9 -1.21 0.52 3.40; H10 -1.57 1.50 3.71; C11 -2.01 -0.27 2.53; H12 -2.99 0.10 2.25; Mo(s) 1.31 1.29 -0.23; Mo(s) -1.72 -1.73 -0.20; Mo(s) -1.69 1.28 -0.25; Mo(s) 1.28 -1.70 -0.25"}, "run_times": ["a search for a fragment's poses with the learned potential PET-MAD (120 atoms): 762 s on 16 vCPUs (Intel Xeon).", "relaxations with a learned potential, and not DFT (120 atoms): 27 s on one shared H100.", "rev-vdW-DF2 relaxation of a slab, 6 runs (108 to 120 atoms): 56 to 786 s each on 16 vCPUs (AMD EPYC, Intel Xeon).", "rev-vdW-DF2 single point on a slab, with a search for lower electronic states, 3 runs (108 to 120 atoms): 31 to 1,548 s each on 16 vCPUs (AMD EPYC, Intel Xeon).", "r²SCAN+rVV10 single point on a slab, with a search for lower electronic states, 2 runs (108 to 120 atoms): 214 to 227 s each on 16 vCPUs (AMD EPYC).", "optB88-vdW single point on a slab, with a search for lower electronic states, 2 runs (108 to 120 atoms): 95 to 104 s each on 16 vCPUs (AMD EPYC, Intel Xeon).", "RPBE single point on a slab, with a search for lower electronic states, 2 runs (108 to 120 atoms): 79 to 122 s each on 16 vCPUs (AMD EPYC, Intel Xeon).", "rev-vdW-DF2 force constants of an adsorbate by finite differences in the DFT code, 2 runs (120 atoms): 842 to 1,496 s each on 16 vCPUs (AMD EPYC, Intel Xeon)."]}